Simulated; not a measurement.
{"formula": "NbRhGe", "space_group": "F-43m", "property": "self-trapping of a carrier as a small polaron", "of": {"carrier": "hole"}, "method": {"name": "r²SCAN supercell at one k-point, searched from several distortions in PBEsol, with the carrier's self-interaction avoided by taking its energy from an orbital of the distorted, neutral cell and its forces from a run with a twentieth of it", "program": "VASP 6.6.1, with our DFT code for the permittivities", "known_error": "In 34 cases in oxides and halides, of which only three were free holes, it agreed with measurement on whether a carrier traps itself."}, "notes": ["A starting distortion around a single atom was calculated for Rh, Nb and Ge. Much of the valence-band top lies on Rh.", "The remaining notes are on the crystal's structure and ground state.", "In an intermetallic compound, boride, carbide or silicide of a transition metal, the gap in r²SCAN can be too wide as well as too narrow."], "caution": "The crystal's structure or ground state is in some doubt; see the notes after the results.", "structure": {"cell": {"a": 5.94}, "sites": [["Nb", "4a", 0, 0, 0], ["Rh", "4c", 0.25, 0.25, 0.25], ["Ge", "4b", 0.5, 0.5, 0.5]], "relaxed_in": "r²SCAN", "starting_structure": "a guess, made by putting other elements into a known structure and scaling its cell"}, "values": {"trapping_energy_eV": 0.0}, "ground_state": {"method": "r²SCAN", "program": "our DFT code", "energy_above_hull_meV_per_atom": 7, "magnetic_order": "none"}, "notes_on_the_results": {"notes": ["The supercell has 48 atoms, and its images lie 10.3 Å apart. In that cell, at one mean-value k-point, away from Γ, VASP relaxed three starting distortions with PBEsol, in which none bound the hole, and then the likeliest of them with r²SCAN. In r²SCAN, at that k-point, the undistorted cell's highest filled orbital is 42% on Rh, 32% on Ge and 26% on Nb, counting only what lies within spheres about the atoms.", "No self-trapped hole was found. From the likeliest starting structure it spread too far to count as localised in both functionals, even when the forces that it exerts on the atoms were artificially increased. So the trapping energy is given as 0. A large polaron, wider than the cell, isn't ruled out.", "The remaining notes are on the crystal's structure and ground state.", "The crystal lies 7 meV per atom above another structure of this formula, one from the Materials Project in space group Pnma."]}, "run_times": {"this_property": ["Our DFT code, r²SCAN single point (3 atoms, 6×6×6 k-mesh): 5 s on 4 vCPUs (Intel Xeon).", "Our DFT code, r²SCAN DFPT Γ-point phonons, permittivity and Born charges with their ground state (3 atoms, 432 k-points, 1,024-point k-mesh for the density and further k-points of its own for the field's response): 32 s on 4 vCPUs (Intel Xeon)."]}}